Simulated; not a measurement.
{"subject": "A step of wet etching: the Si–O bond of Si(OH)₃–OSiH₃, attacked in water by H₃O⁺ (hydrolysis), with 3 further water molecules", "context": "The cluster is a free molecule that stands for one site of SiO₂, with no lattice to hold it. The etchant is met in acid baths. Clusters and etchants are crossed systematically, so this needn't be a workable etch, and one step's rate isn't a film's etch rate.", "cluster_smiles": "O[Si:1](O)(O)[O:2][SiH3]", "etchant_smiles": "[OH3+:3]", "numbered_atoms": "1 is the centre, 2 leaves it, and 3 or an atom like it attacks. Protons on N, O, S and halogens are free to move, so the names are of the starting forms.", "total_charge": 1, "method": {"search": "A learned potential (OrbMol-v2), with a correction for the solvent that we fitted to DFT, searched at random for the complexes, intermediates and saddles, with protons passing directly or by way of the other molecules. It kept only paths on which the named etchant breaks the named bond, though a water may bind the centre too, and which leave the cluster's other bonds whole. So an attack by another of the molecules, on another bond or on a capping group may be faster. Most of that search ran on a quicker network that we taught to copy the potential, which then refined the lowest. All structures are closed shells, so no path by way of radicals, or of the solid's own electrons and holes, was searched.", "structures_and_vibrations": "B3LYP-D4 in PySCF, in a C-PCM continuum of water with SMD's radii (but at least 2 Å for metals), then converged the lowest candidates, followed each saddle downhill to both its ends by relaxations in short steps, and gave the vibrations, by differences of its forces. Its basis is def2-SVP on H to F, and def2-TZVP on heavier atoms without the main groups' f functions, with diffuse functions on N, chalcogens and halogens. Every structure, vibration and energy here is from DFT or beyond. ", "energies": "Final energies are single points by PySCF, in the def2-TZVPD basis with density fitting, in SMD's continuum of water at 25 °C, with SMD18's radii for Br and I and at least 2 Å for each metal. Elements past Kr have def2's scalar-relativistic core potentials, and there is no other relativity, no spin–orbit coupling and no counterpoise correction. The second continuum is C-PCM, with 1.2 times the van der Waals radii (1.32 Å for H, and at least 2.4 Å for metals) and no surface tensions. The values in a vacuum are on the same structures. There most ions with two or more negative charges don't bind their last electrons, which only the basis holds in. CCSD(T) is a composite estimate of its basis limit in a vacuum, with ωB97M-V's solvation energy added: Hartree–Fock in quadruple zeta, MP2's correlation extrapolated from triple and quadruple zeta (both by PySCF), and Psi4's DLPNO-CCSD(T) less its local MP2 in triple zeta, with its normal cut-offs, but for a tight one on pairs and looser ones on triples. The bases are jun-cc-pV(n+d)Z for H, B to F and Al to Cl, cc-pwCVnZ for the d block, and aug-cc-pwCVnZ less its highest diffuse shell for the heavier p block, with core potentials from Cu on. The d block's outer cores and the heavier p block's d shells are correlated, and other cores are frozen. On 14 small reactions of ours, the local approximation was 0.014 eV (0.6% of their mean size) from canonical CCSD(T) on average, and at most 0.04 eV (3%), and bound every complex a little too weakly.", "charges_and_bond_orders": "Charges, Wiberg's bond orders (both in intrinsic atomic orbitals) and frontier levels are ωB97M-V's in SMD. Atoms are numbered by their lines in that point's own structure, and angles are in degrees.", "free_energies": "A free energy adds to each method's energy the zero-point and thermal terms of a rigid rotor and harmonic oscillator, with Grimme's free-rotor entropy for soft modes, at 1 mol/L. Each state is the lowest arrangement that was found for it, with no symmetry number or entropy of conformers, so values are for one bond. Changes of conformer and of hydrogen bonds, the moves of protons away from an intermediate's centre or within the reactants' and products' complexes, and a metal's uptake of water are all taken to be fast.", "barriers_and_rates": "The barrier is the largest rise in free energy along the path, from the separate reactants, their complex, or any intermediate that is reached before that rise's top. B3LYP-D4, with estimated thermal terms, judges which minima off the path are so reached. But where such a minimum seemed deep enough to raise the barrier, and its way in lay within about 30 kJ/mol of that top, ωB97M-V at 25 °C settles it for all methods. Every method's barrier is along the path that is lowest by ωB97M-V, which needn't be its own lowest. Rates are Eyring's, with no tunnelling or recrossing. The continuum is that of pure water at 25 °C at every temperature, which is a rough stand-in for a hot or concentrated bath, and its own entropy is counted in the energy. Bringing molecules together costs a gas's entropy here, so a barrier from the separate reactants probably grows too fast with temperature, by roughly 15 kJ/mol in 100 K, and these rates give no reliable activation energy."}, "known_errors": "These calculations missed their check against measurements, in every method. On 31 measured rates of molecules in water, ωB97M-V's barriers are 13 kJ/mol (17%) off on average, which is over a hundredfold in rate. It orders 49 of 53 clearly different pairs of molecules' rates rightly, but its differences are about as far off as the measured ones are large. Against 19 etch rates of Si, Ge and their compounds, each taken as one site's barrier, it's 27 kJ/mol (30%) off, and orders only 16 of 21 clear pairs rightly, so it doesn't predict selectivities. Its 22 activation energies are 30 kJ/mol (51%) too low on average. No molecule tested an oxidation, fluoride's attack on Si, or any bond of Si or Ge but Si–O, and nothing tested HfO₂, ZrO₂, a low-k film or any III–V compound but AlN. For Si–O bonds, ωB97M-V's barriers are 13 kJ/mol (19%) too high on average for four methylsiloxanes with H₃O⁺ and OH⁻, but 30 (30%) too low against six etch rates of silica. H₃O⁺ has to stay beside the bond, and one of its own few waters attacks, so its barrier is probably higher than in a bath. Water's own path also runs in such a bath, so a barrier above water's doesn't mean that this etchant slows the step. In our own tests, three new searches in place of the one, with an earlier and less thorough way of following them up, moved 102 barriers by 4 kJ/mol (6%) on average, 13 of them by over 10, and by at most 26. Converging and vibrating the structures again in a triple-zeta basis on every atom moved 21 smaller cases' barriers by 1.2 kJ/mol (1.4%) on average, and by at most 4. The forces leave out the grid's response. Adding it, on a finer grid, moved 34 structures' free energies by 0.3 kJ/mol on average (0.4% of a typical barrier), and by at most 3.", "separate_reactants": {"about": "The zero of every level is the cluster alone at 1 mol/L, and the etchant together with its waters at 1 mol/L, each in the continuum.", "cluster": {"centre": "Si2", "centre's_charge": 1.97, "centre's_neighbours": [{"atoms": "Si2–O5", "group": "O(Si), which leaves", "length_ang": 1.618, "bond_order": 0.72, "charge": -1.03, "hydrogen_bonds_accepted": 0}, {"atoms": "Si2–O1", "group": "OH", "length_ang": 1.633, "bond_order": 0.75, "charge": -0.91, "hydrogen_bonds_accepted": 0, "angle_from_the_leaving_atom": 112}, {"atoms": "Si2–O3", "group": "OH", "length_ang": 1.638, "bond_order": 0.75, "charge": -0.92, "hydrogen_bonds_accepted": 0, "angle_from_the_leaving_atom": 105}, {"atoms": "Si2–O4", "group": "OH", "length_ang": 1.633, "bond_order": 0.75, "charge": -0.91, "hydrogen_bonds_accepted": 0, "angle_from_the_leaving_atom": 112}], "highest_filled_eV": -11.136, "lowest_empty_eV": 0.59}, "etchant_with_its_waters": {"molecules": "H₃O⁺ + 3 H₂O", "highest_filled_eV": -12.24, "imaginary_modes_counted_as_real_per_cm": ["30i"]}}, "mechanism": "associative: the centre takes a new group, and the bond breaks afterwards", "lowest_path_found": [{"point": "the reactants' complex", "molecules": "Si₂H₆O₄ + H₃O⁺ + 3 H₂O", "energy_without_thermal_terms_by_ωB97M-V_kJ_per_mol": -39.8, "centre": "Si2", "centre's_charge": 1.96, "centre's_neighbours": [{"atoms": "Si2–O5", "group": "O(Si), which leaves", "length_ang": 1.616, "bond_order": 0.74, "charge": -1.02, "hydrogen_bonds_accepted": 0}, {"atoms": "Si2–O1", "group": "OH", "length_ang": 1.617, "bond_order": 0.79, "charge": -0.93, "hydrogen_bonds_accepted": 0, "angle_from_the_leaving_atom": 108}, {"atoms": "Si2–O3", "group": "OH", "length_ang": 1.645, "bond_order": 0.72, "charge": -0.88, "hydrogen_bonds_accepted": 1, "angle_from_the_leaving_atom": 110}, {"atoms": "Si2–O4", "group": "OH", "length_ang": 1.642, "bond_order": 0.72, "charge": -0.88, "hydrogen_bonds_accepted": 1, "angle_from_the_leaving_atom": 111}], "imaginary_modes_counted_as_real_per_cm": ["17i"]}, {"point": "saddle 1", "what": "Between the two ends of its descents, Si2–O8 forms and H22 moves from O9 to O5.", "unstable_mode_per_cm": "264i", "that_mode_mostly_changes": ["O9–H22", "O5–H22"], "free_energy_at_25_C_kJ_per_mol": {"ωB97M-V": 83.7, "PBE0-D3(BJ)": 86.2, "r²SCAN-D4": 81.3, "LC-ωPBE-D3(BJ)": 86.9, "CCSD(T)": 89.0, "ωB97M-V in C-PCM": 82.2}, "energy_without_thermal_terms_by_ωB97M-V_kJ_per_mol": 14.5, "centre": "Si2", "centre's_charge": 1.89, "centre's_neighbours": [{"atoms": "Si2–O5", "group": "OH(Si), which leaves", "length_ang": 1.799, "bond_order": 0.47, "charge": -0.88, "hydrogen_bonds_accepted": 0}, {"atoms": "Si2–O1", "group": "OH", "length_ang": 1.643, "bond_order": 0.74, "charge": -0.91, "hydrogen_bonds_accepted": 0, "angle_from_the_leaving_atom": 90}, {"atoms": "Si2–O3", "group": "OH", "length_ang": 1.651, "bond_order": 0.73, "charge": -0.91, "hydrogen_bonds_accepted": 0, "angle_from_the_leaving_atom": 92}, {"atoms": "Si2–O4", "group": "OH", "length_ang": 1.64, "bond_order": 0.76, "charge": -0.93, "hydrogen_bonds_accepted": 0, "angle_from_the_leaving_atom": 97}, {"atoms": "Si2–O8", "group": "OH₂", "length_ang": 2.013, "bond_order": 0.34, "charge": -0.7, "hydrogen_bonds_accepted": 0, "angle_from_the_leaving_atom": 179}], "other_changing_bonds": [{"atoms": "O5–H22", "length_ang": 1.143, "bond_order": 0.48}, {"atoms": "O9–H22", "length_ang": 1.281, "bond_order": 0.35}]}, {"point": "intermediate 1", "what": "an adduct", "molecules": "Si₂H₉O₅⁺ + 3 H₂O", "free_energy_at_25_C_kJ_per_mol": {"ωB97M-V": 81.9, "PBE0-D3(BJ)": 84.7, "r²SCAN-D4": 80.9, "LC-ωPBE-D3(BJ)": 83.8, "CCSD(T)": 86.3, "ωB97M-V in C-PCM": 80.1}, "energy_without_thermal_terms_by_ωB97M-V_kJ_per_mol": 12.9, "centre": "Si2", "centre's_charge": 1.89, "centre's_neighbours": [{"atoms": "Si2–O5", "group": "OH(Si), which leaves", "length_ang": 1.868, "bond_order": 0.42, "charge": -0.85, "hydrogen_bonds_accepted": 0}, {"atoms": "Si2–O1", "group": "OH", "length_ang": 1.651, "bond_order": 0.71, "charge": -0.9, "hydrogen_bonds_accepted": 0, "angle_from_the_leaving_atom": 86}, {"atoms": "Si2–O3", "group": "OH", "length_ang": 1.654, "bond_order": 0.73, "charge": -0.91, "hydrogen_bonds_accepted": 0, "angle_from_the_leaving_atom": 92}, {"atoms": "Si2–O4", "group": "OH", "length_ang": 1.637, "bond_order": 0.76, "charge": -0.93, "hydrogen_bonds_accepted": 0, "angle_from_the_leaving_atom": 94}, {"atoms": "Si2–O8", "group": "OH₂", "length_ang": 1.876, "bond_order": 0.41, "charge": -0.69, "hydrogen_bonds_accepted": 0, "angle_from_the_leaving_atom": 176}]}, {"point": "saddle 2", "what": "Between the two ends of its descents, Si2–O5 breaks and H23 moves from O9 to O8.", "unstable_mode_per_cm": "476i", "that_mode_mostly_changes": ["O9–H23", "O8–H23"], "free_energy_at_25_C_kJ_per_mol": {"ωB97M-V": 85.4, "PBE0-D3(BJ)": 83.5, "r²SCAN-D4": 78.6, "LC-ωPBE-D3(BJ)": 84.5, "CCSD(T)": 91.8, "ωB97M-V in C-PCM": 84.5}, "energy_without_thermal_terms_by_ωB97M-V_kJ_per_mol": 20.7, "centre": "Si2", "centre's_charge": 1.9, "centre's_neighbours": [{"atoms": "Si2–O5", "group": "OH(Si), which leaves", "length_ang": 1.963, "bond_order": 0.36, "charge": -0.84, "hydrogen_bonds_accepted": 0}, {"atoms": "Si2–O1", "group": "OH", "length_ang": 1.655, "bond_order": 0.71, "charge": -0.9, "hydrogen_bonds_accepted": 0, "angle_from_the_leaving_atom": 83}, {"atoms": "Si2–O3", "group": "OH", "length_ang": 1.652, "bond_order": 0.74, "charge": -0.91, "hydrogen_bonds_accepted": 0, "angle_from_the_leaving_atom": 89}, {"atoms": "Si2–O4", "group": "OH", "length_ang": 1.662, "bond_order": 0.7, "charge": -0.88, "hydrogen_bonds_accepted": 1, "angle_from_the_leaving_atom": 89}, {"atoms": "Si2–O9", "group": "OH", "length_ang": 1.767, "bond_order": 0.52, "charge": -0.77, "hydrogen_bonds_accepted": 1, "angle_from_the_leaving_atom": 179}], "other_changing_bonds": [{"atoms": "O8–H23", "length_ang": 1.199, "bond_order": 0.42}, {"atoms": "O9–H23", "length_ang": 1.211, "bond_order": 0.41}], "other_imaginary_modes_counted_as_real_per_cm": ["30i"]}, {"point": "the products' complex", "molecules": "SiH₄O₄ + SiH₄O + H₃O⁺ + 2 H₂O", "energy_without_thermal_terms_by_ωB97M-V_kJ_per_mol": -21.6, "centre": "Si2", "centre's_charge": 1.97, "centre's_neighbours": [{"atoms": "Si2–O5", "group": "OH(Si), which leaves", "length_ang": 3.731, "bond_order": 0, "charge": -0.88, "hydrogen_bonds_accepted": 1}, {"atoms": "Si2–O1", "group": "OH", "length_ang": 1.645, "bond_order": 0.71, "charge": -0.88, "hydrogen_bonds_accepted": 1}, {"atoms": "Si2–O3", "group": "OH", "length_ang": 1.63, "bond_order": 0.77, "charge": -0.91, "hydrogen_bonds_accepted": 0}, {"atoms": "Si2–O4", "group": "OH", "length_ang": 1.617, "bond_order": 0.79, "charge": -0.93, "hydrogen_bonds_accepted": 0}, {"atoms": "Si2–O10", "group": "OH", "length_ang": 1.643, "bond_order": 0.71, "charge": -0.88, "hydrogen_bonds_accepted": 1}]}], "barrier": {"range_over_the_methods_kJ_per_mol": 10.5, "that_range_as_percent_of_ωB97M-V's_barrier": 12, "by_ωB97M-V_it_runs": "from the separate reactants to saddle 2", "its_parts_by_ωB97M-V_kJ_per_mol": {"energy_in_a_vacuum": -16.4, "the_continuum": 37.1, "zero_point_energy": 5.3, "thermal_enthalpy": -5.3, "minus_T_times_entropy": 64.7}, "the_same_rise_by_the_structures'_B3LYP-D4_kJ_per_mol": 94.7}, "rates": [{"celsius": 25, "barrier_by_ωB97M-V_kJ_per_mol": 85.4, "log10_of_the_rate_per_second_with_1_mol_per_L_of_etchant": {"ωB97M-V": -2.2, "PBE0-D3(BJ)": -2.3, "r²SCAN-D4": -1.5, "LC-ωPBE-D3(BJ)": -2.4, "CCSD(T)": -3.3, "ωB97M-V in C-PCM": -2.0}, "log10_of_the_dilute_rate_constant_from_the_separate_reactants_by_ωB97M-V_L_per_mol_s": -2.2}, {"celsius": 80, "barrier_by_ωB97M-V_kJ_per_mol": 97.0, "log10_of_the_rate_per_second_with_1_mol_per_L_of_etchant": {"ωB97M-V": -1.5, "PBE0-D3(BJ)": -1.6, "r²SCAN-D4": -0.8, "LC-ωPBE-D3(BJ)": -1.7, "CCSD(T)": -2.4, "ωB97M-V in C-PCM": -1.3}}, {"celsius": 160, "barrier_by_ωB97M-V_kJ_per_mol": 113.6, "log10_of_the_rate_per_second_with_1_mol_per_L_of_etchant": {"ωB97M-V": -0.7, "PBE0-D3(BJ)": -0.8, "r²SCAN-D4": -0.2, "LC-ωPBE-D3(BJ)": -0.9, "CCSD(T)": -1.5, "ωB97M-V in C-PCM": -0.6}}], "another_path": {"mechanism": "associative: the centre takes a new group, and the bond breaks afterwards", "points": ["the reactants' complex", "saddle 1", "intermediate 1", {"point": "saddle 3", "what": "Between the two ends of its descents, H23 moves from O9 to O10.", "unstable_mode_per_cm": "441i", "that_mode_mostly_changes": ["O9–H23", "O10–H23"], "free_energy_at_25_C_kJ_per_mol": {"ωB97M-V": 86.4, "PBE0-D3(BJ)": 85.0, "r²SCAN-D4": 79.1, "LC-ωPBE-D3(BJ)": 86.0, "CCSD(T)": 93.4, "ωB97M-V in C-PCM": 86.4}, "note": "By ωB97M-V, with the thermal terms, it lies under a neighbouring minimum, and so is no barrier from that side.", "centre": "Si2", "centre's_charge": 1.89, "centre's_neighbours": [{"atoms": "Si2–O5", "group": "OH(Si), which leaves", "length_ang": 1.953, "bond_order": 0.36, "charge": -0.84, "hydrogen_bonds_accepted": 0}, {"atoms": "Si2–O1", "group": "OH", "length_ang": 1.667, "bond_order": 0.7, "charge": -0.88, "hydrogen_bonds_accepted": 1, "angle_from_the_leaving_atom": 89}, {"atoms": "Si2–O3", "group": "OH", "length_ang": 1.653, "bond_order": 0.72, "charge": -0.89, "hydrogen_bonds_accepted": 0, "angle_from_the_leaving_atom": 83}, {"atoms": "Si2–O4", "group": "OH", "length_ang": 1.651, "bond_order": 0.74, "charge": -0.91, "hydrogen_bonds_accepted": 0, "angle_from_the_leaving_atom": 90}, {"atoms": "Si2–O9", "group": "OH", "length_ang": 1.771, "bond_order": 0.52, "charge": -0.79, "hydrogen_bonds_accepted": 1, "angle_from_the_leaving_atom": 178}], "other_changing_bonds": [{"atoms": "O9–H23", "length_ang": 1.249, "bond_order": 0.38}, {"atoms": "O10–H23", "length_ang": 1.172, "bond_order": 0.45}]}, {"point": "intermediate 2", "what": "an adduct", "molecules": "Si₂H₈O₅ + H₃O⁺ + 2 H₂O", "free_energy_at_25_C_kJ_per_mol": {"ωB97M-V": 90.3, "PBE0-D3(BJ)": 89.6, "r²SCAN-D4": 84.7, "LC-ωPBE-D3(BJ)": 91.3, "CCSD(T)": 96.8, "ωB97M-V in C-PCM": 92.3}, "energy_without_thermal_terms_by_ωB97M-V_kJ_per_mol": 19.4, "centre": "Si2", "centre's_charge": 1.9, "centre's_neighbours": [{"atoms": "Si2–O5", "group": "OH(Si), which leaves", "length_ang": 2.054, "bond_order": 0.3, "charge": -0.85, "hydrogen_bonds_accepted": 0}, {"atoms": "Si2–O1", "group": "OH", "length_ang": 1.667, "bond_order": 0.69, "charge": -0.88, "hydrogen_bonds_accepted": 1, "angle_from_the_leaving_atom": 86}, {"atoms": "Si2–O3", "group": "OH", "length_ang": 1.654, "bond_order": 0.71, "charge": -0.9, "hydrogen_bonds_accepted": 0, "angle_from_the_leaving_atom": 81}, {"atoms": "Si2–O4", "group": "OH", "length_ang": 1.651, "bond_order": 0.74, "charge": -0.91, "hydrogen_bonds_accepted": 0, "angle_from_the_leaving_atom": 87}, {"atoms": "Si2–O9", "group": "OH", "length_ang": 1.727, "bond_order": 0.58, "charge": -0.84, "hydrogen_bonds_accepted": 1, "angle_from_the_leaving_atom": 177}]}, {"point": "saddle 4", "what": "Between the two ends of its descents, Si2–O5 breaks.", "unstable_mode_per_cm": "50i", "that_mode_mostly_changes": ["Si2–O5"], "free_energy_at_25_C_kJ_per_mol": {"ωB97M-V": 90.7, "PBE0-D3(BJ)": 90.3, "r²SCAN-D4": 85.6, "LC-ωPBE-D3(BJ)": 92.3, "CCSD(T)": 97.4, "ωB97M-V in C-PCM": 92.4}, "energy_without_thermal_terms_by_ωB97M-V_kJ_per_mol": 19.6, "centre": "Si2", "centre's_charge": 1.9, "centre's_neighbours": [{"atoms": "Si2–O5", "group": "OH(Si), which leaves", "length_ang": 2.106, "bond_order": 0.28, "charge": -0.85, "hydrogen_bonds_accepted": 0}, {"atoms": "Si2–O1", "group": "OH", "length_ang": 1.664, "bond_order": 0.7, "charge": -0.88, "hydrogen_bonds_accepted": 1, "angle_from_the_leaving_atom": 85}, {"atoms": "Si2–O3", "group": "OH", "length_ang": 1.651, "bond_order": 0.71, "charge": -0.9, "hydrogen_bonds_accepted": 0, "angle_from_the_leaving_atom": 80}, {"atoms": "Si2–O4", "group": "OH", "length_ang": 1.649, "bond_order": 0.75, "charge": -0.91, "hydrogen_bonds_accepted": 0, "angle_from_the_leaving_atom": 86}, {"atoms": "Si2–O9", "group": "OH", "length_ang": 1.719, "bond_order": 0.59, "charge": -0.85, "hydrogen_bonds_accepted": 1, "angle_from_the_leaving_atom": 177}]}, "the products' complex"], "barrier_at_25_C_kJ_per_mol": {"ωB97M-V": 90.7, "PBE0-D3(BJ)": 90.3, "r²SCAN-D4": 85.6, "LC-ωPBE-D3(BJ)": 92.3, "CCSD(T)": 97.4, "ωB97M-V in C-PCM": 92.4}}, "net_reaction": {"about": "That bond's reaction with the neutral reagent, between separate molecules in the continuum with no explicit water, each at 1 mol/L but for water, which is pure. Against eight measured equilibria, ωB97M-V's net reactions are 28 kJ/mol (109%) too favourable for the four in which HF replaces a borate's OH, and 6 (47%) off on average for the rest.", "smiles": "O + O[Si](O)(O)O[SiH3] >> O[SiH3] + O[Si](O)(O)O", "free_energy_at_25_C_kJ_per_mol": {"ωB97M-V": 4.7, "PBE0-D3(BJ)": 5.0, "r²SCAN-D4": 3.9, "LC-ωPBE-D3(BJ)": 6.6, "CCSD(T)": 7.1, "ωB97M-V in C-PCM": 5.4}, "energy_without_thermal_terms_by_ωB97M-V_kJ_per_mol": 17.2}, "other_saddles_or_held_points": {"about": "These are the structures' own B3LYP-D4 energies, with no thermal terms, above the reactants' complex. None is on the paths above.", "list": [{"between": ["the reactants' complex", "an adduct"], "is_a_saddle": true, "energy_kJ_per_mol": 61.9, "changing_bonds_ang": ["Si–O 2.20"]}]}, "starts_in_the_search": 9363, "series": ["Si–OSiH₃, with OH or F on the centre, in which what changes is the number of F groups on the centre", "Si–OSiH₃, with OH or OSiH₃ on the centre, in which what changes is the number of OSiH₃ groups on the centre", "Si(OH)₂–OSiH₃, with OH or O⁻ on the centre, in which what changes is the number of O⁻ groups on the centre", "Si(OH)₃ bound to another Si through O, in which what changes is the group that leaves", "Si–OSiH₃, with OH or CH₃ on the centre, in which what changes is the number of CH₃ groups on the centre", "Si–OSiH₃, with OH or H on the centre, in which what changes is the number of H groups on the centre", "Si–OSiH₃, with OH or NH₂ on the centre, in which what changes is the number of NH₂ groups on the centre", "Si(OH)₃ bound to SiH₃ through a bridge, in which what changes is the bridge", "Si(OH)₃–OSiH₃ with each etchant"], "structures_ang": {"the separate cluster": ["O -1.291 1.929 0.038", "Si -0.788 0.436 0.470", "O 0.247 0.451 1.739", "O -2.203 -0.311 0.795", "O 0.019 -0.307 -0.720", "Si 1.414 -0.958 -1.309", "H -0.630 2.605 -0.171", "H -0.037 0.858 2.571", "H -2.192 -1.245 1.052", "H 2.207 0.100 -1.977", "H 2.203 -1.549 -0.201", "H 1.050 -2.008 -2.287"], "the reactants' complex": ["O -1.288 0.380 -0.658", "Si 0.079 -0.292 -1.201", "O 1.410 0.649 -0.981", "O 0.357 -1.663 -0.340", "O -0.101 -0.622 -2.772", "Si -1.068 -0.770 -4.101", "O -1.393 1.903 1.605", "O 0.427 0.508 2.892", "O -0.206 -1.895 2.337", "O 2.528 0.943 1.519", "H -1.313 0.928 0.164", "H 1.516 1.452 -1.514", "H -0.077 -1.907 1.359", "H -1.873 -2.010 -3.992", "H -0.191 -0.839 -5.291", "H -1.967 0.404 -4.198", "H -2.271 1.916 2.021", "H -1.163 2.836 1.457", "H -0.275 1.087 2.459", "H 1.117 -2.221 -0.566", "H 1.306 0.671 2.368", "H -1.147 -2.087 2.480", "H 0.147 -0.472 2.711", "H 2.226 0.823 0.587", "H 3.221 0.278 1.658"], "saddle 1": ["O 0.085 0.027 -1.782", "Si -0.397 -0.418 -0.276", "O -0.377 -2.013 0.151", "O -1.112 0.652 0.742", "O 1.284 -0.186 0.320", "Si 2.643 0.249 -0.593", "O -2.027 -0.265 -3.579", "O -2.263 -0.702 -0.976", "O 1.608 -0.436 2.707", "O 0.048 1.690 3.065", "H 1.217 -1.257 3.049", "H -1.207 -2.492 0.018", "H -0.610 1.045 1.489", "H 2.464 1.597 -1.167", "H 3.744 0.259 0.396", "H 2.902 -0.762 -1.636", "H -2.476 0.482 -4.008", "H -0.536 0.003 -2.538", "H -2.074 -1.000 -4.212", "H -2.930 -0.154 -0.531", "H -2.383 -0.580 -1.958", "H 1.448 -0.355 1.439", "H 1.046 0.315 3.044", "H -0.612 1.761 3.773", "H 0.515 2.541 3.061"], "intermediate 1": ["O -0.081 0.452 -1.883", "Si -0.550 -0.125 -0.408", "O -0.476 -1.754 -0.130", "O -1.158 0.848 0.758", "O 1.228 0.123 0.110", "Si 2.500 0.749 -0.831", "O -2.785 -2.218 -2.710", "O -2.307 -0.329 -1.032", "O 1.745 -0.260 2.513", "O 0.235 1.956 2.887", "H 1.342 -1.067 2.872", "H 0.393 -2.111 0.101", "H -0.583 1.253 1.445", "H 2.748 -0.135 -1.986", "H 2.192 2.131 -1.243", "H 3.656 0.732 0.091", "H -2.072 -2.878 -2.710", "H -0.757 0.626 -2.552", "H -2.825 -1.893 -3.625", "H -2.501 -1.083 -1.696", "H -3.008 -0.328 -0.360", "H 1.458 -0.099 1.123", "H 1.221 0.495 2.880", "H 0.731 2.778 2.743", "H -0.347 2.137 3.642"], "saddle 2": ["O 1.724 0.385 -0.656", "Si 0.096 0.096 -0.733", "O -0.807 0.741 -1.957", "O -0.647 -0.622 0.568", "O -0.014 1.812 0.214", "Si 1.276 2.799 0.703", "O -2.376 2.622 0.760", "O 0.952 -3.552 -0.655", "O 0.189 -1.458 -1.569", "O -0.410 -3.201 1.521", "H 2.309 -0.280 -1.047", "H -0.976 1.693 -1.925", "H -0.784 -0.057 1.343", "H 2.035 3.260 -0.475", "H 0.619 3.946 1.369", "H 2.131 2.074 1.662", "H -0.963 2.136 0.438", "H -2.987 2.419 0.032", "H -2.746 2.163 1.532", "H 1.907 -3.536 -0.470", "H 0.474 -3.566 0.240", "H 0.259 -1.435 -2.536", "H 0.615 -2.503 -1.130", "H -0.611 -2.277 1.238", "H -1.264 -3.661 1.534"], "the products' complex": ["O 0.351 0.696 1.859", "Si 1.568 -0.292 1.361", "O 2.434 -0.681 2.685", "O 2.536 0.371 0.248", "O -1.899 0.688 0.392", "Si -3.080 -0.406 0.836", "O 1.482 1.996 -1.684", "O 0.115 -1.697 -1.975", "O -0.761 0.672 -1.944", "O 0.830 -1.592 0.679", "H 0.553 1.506 2.354", "H 0.383 -1.786 -1.029", "H 2.171 0.949 -0.467", "H -4.007 -0.485 -0.313", "H -3.790 0.070 2.047", "H -2.475 -1.732 1.110", "H 1.393 2.916 -1.386", "H 2.003 2.038 -2.504", "H 0.071 1.242 -1.872", "H -0.574 -2.365 -2.118", "H 0.216 -2.123 1.211", "H -0.432 -0.316 -2.016", "H -1.245 0.732 -1.052", "H 3.265 -1.173 2.591", "H -1.110 0.773 0.988"], "saddle 3": ["O 0.746 0.579 -0.978", "Si -0.507 0.721 0.112", "O -1.924 1.413 -0.386", "O -0.361 -0.046 1.567", "O -1.296 -0.894 -0.651", "Si -2.855 -1.068 -1.300", "O 0.263 -2.911 -0.562", "O 3.299 0.566 0.139", "O 0.169 2.190 0.835", "O 2.280 2.045 2.006", "H 0.240 2.959 0.247", "H -2.110 2.320 -0.102", "H -0.678 -0.958 1.618", "H -3.865 -0.742 -0.276", "H -2.934 -2.501 -1.661", "H -2.999 -0.231 -2.506", "H -0.132 -3.679 -0.120", "H 0.648 -0.090 -1.672", "H 0.515 -3.229 -1.445", "H 2.803 1.431 1.384", "H 2.442 0.485 -0.343", "H -0.698 -1.730 -0.633", "H 1.234 2.125 1.484", "H 3.541 -0.339 0.388", "H 2.181 1.581 2.855"], "intermediate 2": ["O 0.394 0.958 -0.537", "Si 0.483 -0.274 0.582", "O -0.932 -0.733 1.305", "O 1.831 -1.227 0.583", "O -0.249 -1.494 -0.899", "Si -1.662 -2.414 -0.830", "O 1.297 -1.665 -2.957", "O -0.593 3.420 0.150", "O 1.030 0.714 1.889", "O -0.086 2.840 2.539", "H 1.990 0.835 1.957", "H -1.040 -0.483 2.234", "H 1.862 -1.963 -0.043", "H -2.841 -1.532 -0.723", "H -1.598 -3.373 0.291", "H -1.698 -3.148 -2.117", "H 1.729 -2.533 -3.026", "H 0.047 0.719 -1.409", "H 0.834 -1.548 -3.802", "H -0.215 2.579 -0.212", "H -0.042 4.135 -0.205", "H 0.331 -1.588 -1.731", "H 0.383 1.910 2.328", "H -0.901 2.669 3.044", "H -0.353 3.196 1.589"], "saddle 4": ["O 0.348 0.948 -0.511", "Si 0.474 -0.268 0.618", "O -0.933 -0.773 1.321", "O 1.827 -1.209 0.596", "O -0.252 -1.523 -0.909", "Si -1.645 -2.465 -0.836", "O 1.296 -1.660 -2.981", "O -0.518 3.459 0.135", "O 1.003 0.722 1.919", "O -0.096 2.883 2.533", "H 1.962 0.830 2.011", "H -1.052 -0.541 2.254", "H 1.854 -1.940 -0.037", "H -2.840 -1.606 -0.715", "H -1.561 -3.427 0.282", "H -1.685 -3.200 -2.124", "H 1.652 -2.552 -3.128", "H -0.012 0.694 -1.373", "H 0.850 -1.430 -3.812", "H -0.176 2.597 -0.214", "H 0.078 4.143 -0.211", "H 0.325 -1.602 -1.740", "H 0.355 1.948 2.347", "H -0.933 2.733 3.009", "H -0.323 3.239 1.567"]}, "run_times": ["search by a learned potential (OrbMol-v2) plus a model of solvation (25 atoms): 843 s on 32 vCPUs (AMD EPYC).", "convergence of saddles, with the descents to their ends, by B3LYP-D4 in C-PCM water, in PySCF, 6 runs (25 atoms): 465 to 1,178 s each on 8 vCPUs (AMD EPYC).", "relaxation of the lowest candidates by B3LYP-D4 in C-PCM water, in PySCF, 5 runs (25 atoms): 122 to 1,320 s each on 8 vCPUs (AMD EPYC).", "vibrations by B3LYP-D4 in C-PCM water, in PySCF, 8 runs (25 atoms): 594 to 693 s each on 16 vCPUs (AMD EPYC, Intel Xeon).", "search by a learned potential (OrbMol-v2) plus a model of solvation, 2 runs (12 to 13 atoms): 74 to 310 s each on 16 vCPUs (AMD EPYC).", "relaxation of the lowest candidates by B3LYP-D4 in C-PCM water, in PySCF, 5 runs (3 to 13 atoms): 17 to 195 s each on 4 vCPUs (AMD EPYC).", "vibrations by B3LYP-D4 in C-PCM water, in PySCF, 5 runs (3 to 13 atoms): 7 to 177 s each on 4 vCPUs (AMD EPYC, Intel Xeon).", "search by a learned potential (OrbMol-v2) plus a model of solvation, 3 runs (3 to 9 atoms): 10 to 208 s each on 4 vCPUs (AMD EPYC).", "def2-TZVPD single points in PySCF, in four functionals in SMD water, and in ωB97M-V also in C-PCM and a vacuum, 13 runs (3 to 25 atoms): 18 to 801 s each on 4 vCPUs (AMD EPYC, Intel Xeon)."]}